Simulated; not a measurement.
{"formula": "MoPt", "space_group": "Amm2", "property": "optical response and colour of a metal", "method": {"name": "r²SCAN", "program": "dft", "known_error": "In our tests on 21 metals, its reflectance near 633 nm missed the measured one by 4 percentage points in the median, but by 19 to 28 in copper, TiN and AuAl₂, and in an earlier test by 38 in VN."}, "notes": ["The spectrum is that of independent particles, without local fields or spin–orbit coupling. The free electrons' damping isn't calculated, but taken as 0.1 eV. The transitions between bands are smeared by 0.1 eV, and their lifetimes, which would smooth peaks and dips, are left out.", "A reflectance is a flat surface's at normal incidence, and the colour is that of its mirror reflection in daylight. They and ε are means over polarisations. The film is free-standing and has that mean ε, and the sunlight is AM1.5G. The sphere is far smaller than the wavelength, and a value for a range is a mean over photon energy.", "The lowest plasmon is taken as the first energy at which ε₁ rises through zero with an ε₂ under 2, or under 5 if that zero is sharp. The strongest peak of energy loss can lie far higher. Over 8 eV ε₁ often grazes zero, so the plasmon can be many eV wide, and another zero could have counted. Its energy hasn't been tested against measurement."], "caution": "The crystal's structure or ground state is in some doubt; see the notes after the results.", "structure": {"cell": {"a": 4.466, "b": 8.47, "c": 4.828}, "sites": [["Mo", "2a", 0, 0, 0], ["Mo", "4e", 0.5, 0.1681, 0.1487], ["Pt", "2b", 0.5, 0, 0.6433], ["Pt", "4d", 0, 0.1681, 0.4866]], "relaxed_in": "r²SCAN", "starting_structure": "a calculated one from the Alexandria database"}, "values": {"unscreened_plasma_energy_of_free_electrons_eV": 3.57, "least_unscreened_plasma_energy_over_polarisations_eV": 3.43, "polarisation_of_plasmon_and_onset": "none, as they are those of the mean ε", "lowest_plasmon_eV": 12.55, "interband_onset_eV": null, "reflectance_percent": {"450 nm": 64, "550 nm": 62, "633 nm": 62, "650 nm": 62}, "permittivity_at_633_nm": {"ε1": 7.2, "ε2": 39}, "interband_ε2": {"0.5 eV": 86, "0.75 eV": 76, "1 eV": 56, "1.25 eV": 51, "1.5 eV": 46, "2 eV": 39, "3 eV": 31, "5 eV": 11}, "colour_CIELAB": {"L*": 83, "a*": 0, "b*": -1, "C*": 1}, "sunlight_absorbed_by_an_opaque_piece_percent": 35, "daylight_through_a_10_nm_film_percent": 10, "width_of_hyperbolic_range_eV": 0.0, "absorption_of_a_small_sphere_in_water_um2_per_um3": {"400 to 700 nm": 7.1, "700 to 1350 nm": 2.8}, "mean_interband_ε2_from_800_to_2500_nm": 61}, "ground_state": {"method": "r²SCAN", "program": "dft", "energy_above_hull_meV_per_atom": 77, "magnetic_order": "none"}, "notes_on_the_results": {"notes": ["The free electrons' plasma energy is 3.57 eV (3.5 along a, 3.4 along b and 3.8 along c). The mean ε₁ first rises through zero at 0.35 eV, but with an ε₂ of 129 that is too damped to count as a plasmon. The lowest zero that is sharp, or has little loss, is the plasmon at 12.55 eV.", "The mean ε₂ of the transitions between bands is already over 1 at 0.3 eV, the lowest energy that is looked at, so no onset is given. A clear window, in which it stays under 1 just above the plasmon, is looked for only where the plasmon lies under 5 eV.", "At 633 nm, depending on the polarisation, it reflects 64% along a, 60% along b and 62% along c, a contrast of 4 points.", "The absorption of a small sphere of it in water has no strong, clear peak between 0.5 and 5 eV, but rises to 44 μm² per μm³ by 5 eV. The sphere's plasmon needs ε₁ near −3.5 and a small ε₂.", "From 0.3 eV, the lowest energy that is looked at, to 0.92 eV, ε₁ is negative for one polarisation and positive for another, and that is the widest of several such stretches. But to count as hyperbolic it has to be larger in size than ε₂ in both, and no such range is 0.05 eV wide. Within that stretch it comes nearest at 0.52 eV, where ε is 45 + 92i along a, 24 + 74i along b and −30 + 112i along c.", "The remaining notes are on the crystal's structure and ground state.", "The crystal lies 77 meV per atom above another structure of this formula, one from the Materials Project in space group Pmma."]}, "run_times": {"this_property": ["r²SCAN single point with independent-particle optics (6 atoms, 672 k-points, 336-point k-mesh for the optics, 108 bands, k·p interpolation between the k-points): 1.8 min on 4 vCPUs (Intel Xeon)."]}}